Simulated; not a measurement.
{"material": "β-Al₀.₂₅In₀.₅Ga₁.₂₅O₃/β-Al₁.₂₅In₀.₅Ga₀.₂₅O₃ on β-Al₀.₂₅In₀.₅Ga₁.₂₅O₃(010)", "family": "junctions of β-Ga₂O₃'s alloys", "design": {"substrate": "beta-Al0.25In0.5Ga1.25O3", "face": "010", "first": "beta-Al0.25In0.5Ga1.25O3", "second": "beta-Al1.25In0.5Ga0.25O3"}, "junction": "β-Al₀.₂₅In₀.₅Ga₁.₂₅O₃/β-Al₁.₂₅In₀.₅Ga₀.₂₅O₃ on β-Al₀.₂₅In₀.₅Ga₁.₂₅O₃(010)", "structure": "β-gallia", "substrate": "β-Al₀.₂₅In₀.₅Ga₁.₂₅O₃", "face": "(010)", "method": {"program": "dft", "version": "0.2.0 for most permittivities and relaxations of superlattices", "settings": "PAW at 520 eV. Each layer is relaxed in r²SCAN as a strained bulk crystal. Its band edges are those of a dielectric-dependent hybrid, which is PBE0 with its share of exact exchange set once to the inverse of the layer's electronic permittivity in r²SCAN. r²SCAN adds the shifts from a finer k-mesh and from spin–orbit coupling. The potentials at the atoms of an r²SCAN superlattice line up the two layers, whose middles are held while the interfaces relax, and the barriers are the mean of its two interfaces'."}, "check_against_measurements": {"summary": "The barrier for electrons was compared with 10 measured junctions of β-(Al,Ga)₂O₃ on β-Ga₂O₃ (Bhuiyan et al., 2020, 2021 and 2023; Wakabayashi et al., 2018), each a valence offset from photoemission plus measured gaps, with up to 52% Al, which was rounded to eighths. Its mean error was 0.07 eV in a value and 0.12 eV in a change between two junctions, but nine of the ten come from one laboratory and are uncertain by 0.15 to 0.2 eV, and four are on (100), which isn't offered here since its calculated value depends by up to 0.2 eV on where the alloy's cell is cut. The barrier for holes, on which the type of alignment rests, failed its check, and the face's effect, alloys with In or more Al, other substrates and the gaps are unchecked.", "properties": {"barrier for electrons": {"bar": "met", "least_change_taken_as_resolved": "0.2 eV"}}, "failed": {"barrier for holes": "an error in a change of 0.133 eV, against a bar of 0.06 and 0.125 for predicting no change"}}, "warnings": "An alloy is one small ordered cell, the interfaces are undoped, and the atoms don't vibrate. Whether a layer could be grown, or would relax its strain, separate or take another structure, is untested.", "definitions": "The barrier for electrons is the second layer's conduction edge less the first's, and that for holes is the first's valence edge less the second's. Of the four methods, the last is the result, and the only one that the check against measurements speaks of. The substrate only sets the lattice in the plane. Strain is positive under tension, against a lattice that in an alloy is interpolated linearly between calculated ones.", "barriers_from_the_first_layer_into_the_second_eV": {"r²SCAN": {"electrons": 0.615, "holes": -0.034}, "HSE06": {"electrons": 0.553, "holes": 0.005}, "dielectric-dependent hybrid": {"electrons": 0.663, "holes": 0.225}, "that hybrid with spin–orbit coupling": {"electrons": 0.663, "holes": 0.224}}, "calculated_alignment": "straddling (type I)", "layers": [{"material": "β-Al₀.₂₅In₀.₅Ga₁.₂₅O₃", "is_an_ordered_model_of_an_alloy": true, "strains_along_the_cell_vectors_in_the_plane_percent": [0.0, 0.0], "principal_strains_in_the_plane_percent": [0.0, 0.0], "strain_along_the_growth_percent": 0.04, "mean_bonds_A": {"In–O": 2.146, "Al–O": 1.976, "Ga–O": 2.026, "Ga–O in tetrahedra": 1.85}, "electronic_permittivity_r2scan": 3.74, "share_of_exact_exchange": 0.268, "orbitals_of_the_edges_r2scan": {"valence": {"O 2p": 0.985, "Ga 3d": 0.01}, "conduction": {"O 2s": 0.289, "O 2p": 0.053, "In 5s": 0.212, "In 5p": 0.006, "Al 3s": 0.041, "Ga 4s": 0.389, "Ga 4p": 0.01}}, "gap_eV": {"r²SCAN": 2.561, "HSE06": 3.65, "dielectric-dependent hybrid": 4.542, "that hybrid with spin–orbit coupling": 4.544}, "structure_before_relaxing_A": {"symbols": ["O", "O", "O", "O", "O", "O", "O", "O", "O", "O", "O", "O", "In", "In", "Al", "Ga", "Ga", "Ga", "Ga", "Ga"], "cell": [[5.89, 0.0, 0.0], [-2.797629, 12.246515, 0.0], [0.0, 0.0, 3.117]], "positions": [[0.186291, 2.020675, 0.0], [2.83208, 2.118647, 0.0], [0.126106, 6.074271, 0.0], [2.966265, 6.172243, 0.0], [0.260291, 10.127868, 0.0], [2.90608, 10.22584, 0.0], [4.365079, 0.048986, 1.5585], [1.659105, 4.00461, 1.5585], [4.304894, 4.102582, 1.5585], [-1.212523, 8.143932, 1.5585], [1.433266, 8.241904, 1.5585], [-1.272708, 12.197528, 1.5585], [3.089346, 4.163815, 0.0], [0.003025, 8.0827, 0.0], [1.401839, 1.959442, 1.5585], [1.690532, 10.287072, 1.5585], [4.430763, 1.102186, 0.0], [-1.338392, 11.144328, 0.0], [0.060422, 5.021071, 1.5585], [3.031949, 7.225444, 1.5585]]}, "structure_after_relaxing_A": {"symbols": ["O", "O", "O", "O", "O", "O", "O", "O", "O", "O", "O", "O", "In", "In", "Al", "Ga", "Ga", "Ga", "Ga", "Ga"], "cell": [[5.89, 0.0, 0.0], [-2.797629, 12.246515, 0.0], [0.0, 0.0, 3.118281]], "positions": [[0.222554, 1.865624, 0.0], [2.74783, 1.955295, 0.0], [0.143786, 5.927809, 0.0], [2.940529, 6.276288, 0.0], [0.312758, 10.292997, 0.0], [2.94076, 10.384561, 0.0], [4.38672, 0.103459, 1.559141], [1.512408, 3.790948, 1.559141], [4.3818, 4.0089, 1.559141], [-1.303965, 8.187163, 1.559141], [1.555151, 8.38799, 1.559141], [-1.289219, 12.237508, 1.559141], [3.003253, 4.121975, 0.0], [0.067215, 8.108132, 0.0], [1.352322, 1.832465, 1.559141], [1.752285, 10.439205, 1.559141], [4.425191, 1.093749, 0.0], [-1.305986, 11.246232, 0.0], [0.044486, 4.929905, 1.559141], [3.033834, 7.274939, 1.559141]]}}, {"material": "β-Al₁.₂₅In₀.₅Ga₀.₂₅O₃", "is_an_ordered_model_of_an_alloy": true, "strains_along_the_cell_vectors_in_the_plane_percent": [1.62, 1.81], "principal_strains_in_the_plane_percent": [1.59, 1.88], "strain_along_the_growth_percent": -0.56, "mean_bonds_A": {"In–O": 2.155, "Al–O": 1.988, "Al–O in tetrahedra": 1.794, "Ga–O in tetrahedra": 1.835}, "electronic_permittivity_r2scan": 3.34, "share_of_exact_exchange": 0.299, "orbitals_of_the_edges_r2scan": {"valence": {"O 2p": 0.97, "Al 3p": 0.019}, "conduction": {"O 2s": 0.265, "O 2p": 0.114, "In 5s": 0.286, "In 5p": 0.019, "Al 3s": 0.17, "Al 3p": 0.01, "Ga 4s": 0.135}}, "gap_eV": {"r²SCAN": 3.142, "HSE06": 4.208, "dielectric-dependent hybrid": 5.43, "that hybrid with spin–orbit coupling": 5.431}, "structure_before_relaxing_A": {"symbols": ["O", "O", "O", "O", "O", "O", "O", "O", "O", "O", "O", "O", "In", "In", "Al", "Al", "Al", "Al", "Al", "Ga"], "cell": [[5.89, 0.0, 0.0], [-2.797629, 12.246515, 0.0], [0.0, 0.0, 3.020596]], "positions": [[0.186291, 2.020675, 0.0], [2.83208, 2.118647, 0.0], [0.126106, 6.074271, 0.0], [2.966265, 6.172243, 0.0], [0.260291, 10.127868, 0.0], [2.90608, 10.22584, 0.0], [4.365079, 0.048986, 1.510298], [1.659105, 4.00461, 1.510298], [4.304894, 4.102582, 1.510298], [-1.212523, 8.143932, 1.510298], [1.433266, 8.241904, 1.510298], [-1.272708, 12.197528, 1.510298], [3.089346, 4.163815, 0.0], [0.003025, 8.0827, 0.0], [1.401839, 1.959442, 1.510298], [1.690532, 10.287072, 1.510298], [4.430763, 1.102186, 0.0], [-1.338392, 11.144328, 0.0], [0.060422, 5.021071, 1.510298], [3.031949, 7.225444, 1.510298]]}, "structure_after_relaxing_A": {"symbols": ["O", "O", "O", "O", "O", "O", "O", "O", "O", "O", "O", "O", "In", "In", "Al", "Al", "Al", "Al", "Al", "Ga"], "cell": [[5.89, 0.0, 0.0], [-2.797629, 12.246515, 0.0], [0.0, 0.0, 3.034827]], "positions": [[0.168155, 1.768548, -0.0], [2.792552, 1.91129, -0.0], [0.157006, 5.874394, 0.0], [2.913772, 6.28261, -0.0], [0.298477, 10.343797, 0.0], [2.913902, 10.486324, 0.0], [4.368645, 0.110511, 1.517414], [1.453383, 3.785595, 1.517414], [4.425445, 4.090131, 1.517414], [-1.284894, 8.21849, 1.517414], [1.609386, 8.489627, 1.517414], [-1.284499, 12.147885, 1.517414], [3.00177, 4.098576, -0.0], [0.118963, 8.110882, 0.0], [1.335709, 1.76547, 1.517414], [1.735933, 10.497022, 1.517414], [4.41152, 1.031077, -0.0], [-1.323361, 11.216311, 0.0], [0.061158, 4.926376, 1.517414], [3.050692, 7.310229, 1.517414]]}}], "superlattice": {"thicknesses_A": {"β-Al₀.₂₅In₀.₅Ga₁.₂₅O₃": 10.9, "β-Al₁.₂₅In₀.₅Ga₀.₂₅O₃": 10.6}, "atoms_held": [2, 5, 9, 12, 16, 19, 22, 25, 29, 32, 36, 39, 44, 47, 50, 53, 58, 61, 64, 67, 71, 74, 78, 81, 85, 88, 93, 96, 100, 103, 107, 110, 113, 116, 121, 124, 127, 130, 135, 138], "structure_before_relaxing_A": {"symbols": ["O", "O", "O", "O", "O", "O", "O", "O", "O", "O", "O", "O", "O", "O", "O", "O", "O", "O", "O", "O", "O", "O", "O", "O", "O", "O", "O", "O", "O", "O", "O", "O", "O", "O", "O", "O", "O", "O", "O", "O", "O", "O", "In", "In", "In", "In", "In", "In", "In", "Al", "Al", "Al", "Ga", "Ga", "Ga", "Ga", "Ga", "Ga", "Ga", "Ga", "Ga", "Ga", "Ga", "Ga", "Ga", "Ga", "Ga", "Ga", "Ga", "Ga", "O", "O", "O", "O", "O", "O", "O", "O", "O", "O", "O", "O", "O", "O", "O", "O", "O", "O", "O", "O", "O", "O", "O", "O", "O", "O", "O", "O", "O", "O", "O", "O", "O", "O", "O", "O", "O", "O", "O", "O", "O", "O", "In", "In", "In", "In", "In", "In", "In", "Al", "Al", "Al", "Al", "Al", "Al", "Al", "Al", "Al", "Al", "Al", "Al", "Al", "Al", "Al", "Al", "Al", "Al", "Ga", "Ga", "Ga"], "cell": [[5.89, 0.0, 0.0], [-2.797629, 12.246515, 0.0], [0.0, 0.0, 21.535878]], "positions": [[0.222554, 1.865624, -0.0], [0.222554, 1.865624, 3.118281], [0.222554, 1.865624, 6.236562], [0.222554, 1.865624, 9.354843], [2.74783, 1.955295, 3.118281], [2.74783, 1.955295, 6.236562], [2.74783, 1.955295, 9.354843], [0.143786, 5.927809, -0.0], [0.143786, 5.927809, 3.118281], [0.143786, 5.927809, 6.236562], [0.143786, 5.927809, 9.354843], [2.940529, 6.276288, 3.118281], [2.940529, 6.276288, 6.236562], [2.940529, 6.276288, 9.354843], [0.312758, 10.292997, -0.0], [0.312758, 10.292997, 3.118281], [0.312758, 10.292997, 6.236562], [0.312758, 10.292997, 9.354843], [2.94076, 10.384561, 3.118281], [2.94076, 10.384561, 6.236562], [2.94076, 10.384561, 9.354843], [4.38672, 0.103459, 1.559141], [4.38672, 0.103459, 4.677422], [4.38672, 0.103459, 7.795703], [1.512408, 3.790948, 1.559141], [1.512408, 3.790948, 4.677422], [1.512408, 3.790948, 7.795703], [1.512408, 3.790948, 10.913984], [4.3818, 4.0089, 1.559141], [4.3818, 4.0089, 4.677422], [4.3818, 4.0089, 7.795703], [-1.303965, 8.187163, 1.559141], [-1.303965, 8.187163, 4.677422], [-1.303965, 8.187163, 7.795703], [-1.303965, 8.187163, 10.913984], [1.555151, 8.38799, 1.559141], [1.555151, 8.38799, 4.677422], [1.555151, 8.38799, 7.795703], [-1.289219, 12.237508, 1.559141], [-1.289219, 12.237508, 4.677422], [-1.289219, 12.237508, 7.795703], [-1.289219, 12.237508, 10.913984], [3.003253, 4.121975, -0.0], [3.003253, 4.121975, 3.118281], [3.003253, 4.121975, 6.236562], [3.003253, 4.121975, 9.354843], [0.067215, 8.108132, 3.118281], [0.067215, 8.108132, 6.236562], [0.067215, 8.108132, 9.354843], [1.352322, 1.832465, 1.559141], [1.352322, 1.832465, 4.677422], [1.352322, 1.832465, 7.795703], [1.752285, 10.439205, 1.559141], [1.752285, 10.439205, 4.677422], [1.752285, 10.439205, 7.795703], [1.752285, 10.439205, 10.913984], [4.425191, 1.093749, -0.0], [4.425191, 1.093749, 3.118281], [4.425191, 1.093749, 6.236562], [4.425191, 1.093749, 9.354843], [-1.305986, 11.246232, 3.118281], [-1.305986, 11.246232, 6.236562], [-1.305986, 11.246232, 9.354843], [0.044486, 4.929905, 1.559141], [0.044486, 4.929905, 4.677422], [0.044486, 4.929905, 7.795703], [3.033834, 7.274939, 1.559141], [3.033834, 7.274939, 4.677422], [3.033834, 7.274939, 7.795703], [3.033834, 7.274939, 10.913984], [0.168155, 1.768548, 12.431397], [0.168155, 1.768548, 15.466224], [0.168155, 1.768548, 18.501051], [2.792552, 1.91129, 12.431397], [2.792552, 1.91129, 15.466224], [2.792552, 1.91129, 18.501051], [2.792552, 1.91129, -0.0], [0.157006, 5.874394, 12.431397], [0.157006, 5.874394, 15.466224], [0.157006, 5.874394, 18.501051], [2.913772, 6.28261, 12.431397], [2.913772, 6.28261, 15.466224], [2.913772, 6.28261, 18.501051], [2.913772, 6.28261, -0.0], [0.298477, 10.343797, 12.431397], [0.298477, 10.343797, 15.466224], [0.298477, 10.343797, 18.501051], [2.913902, 10.486324, 12.431397], [2.913902, 10.486324, 15.466224], [2.913902, 10.486324, 18.501051], [2.913902, 10.486324, -0.0], [4.368645, 0.110511, 10.913984], [4.368645, 0.110511, 13.948811], [4.368645, 0.110511, 16.983638], [4.368645, 0.110511, 20.018465], [1.453383, 3.785595, 13.948811], [1.453383, 3.785595, 16.983638], [1.453383, 3.785595, 20.018465], [4.425445, 4.090131, 10.913984], [4.425445, 4.090131, 13.948811], [4.425445, 4.090131, 16.983638], [4.425445, 4.090131, 20.018465], [-1.284894, 8.21849, 13.948811], [-1.284894, 8.21849, 16.983638], [-1.284894, 8.21849, 20.018465], [1.609386, 8.489627, 10.913984], [1.609386, 8.489627, 13.948811], [1.609386, 8.489627, 16.983638], [1.609386, 8.489627, 20.018465], [-1.284499, 12.147885, 13.948811], [-1.284499, 12.147885, 16.983638], [-1.284499, 12.147885, 20.018465], [3.00177, 4.098576, 12.431397], [3.00177, 4.098576, 15.466224], [3.00177, 4.098576, 18.501051], [0.118963, 8.110882, 12.431397], [0.118963, 8.110882, 15.466224], [0.118963, 8.110882, 18.501051], [0.118963, 8.110882, -0.0], [1.335709, 1.76547, 10.913984], [1.335709, 1.76547, 13.948811], [1.335709, 1.76547, 16.983638], [1.335709, 1.76547, 20.018465], [1.735933, 10.497022, 13.948811], [1.735933, 10.497022, 16.983638], [1.735933, 10.497022, 20.018465], [4.41152, 1.031077, 12.431397], [4.41152, 1.031077, 15.466224], [4.41152, 1.031077, 18.501051], [-1.323361, 11.216311, 12.431397], [-1.323361, 11.216311, 15.466224], [-1.323361, 11.216311, 18.501051], [-1.323361, 11.216311, -0.0], [0.061158, 4.926376, 10.913984], [0.061158, 4.926376, 13.948811], [0.061158, 4.926376, 16.983638], [0.061158, 4.926376, 20.018465], [3.050692, 7.310229, 13.948811], [3.050692, 7.310229, 16.983638], [3.050692, 7.310229, 20.018465]]}, "structure_after_relaxing_A": {"symbols": ["O", "O", "O", "O", "O", "O", "O", "O", "O", "O", "O", "O", "O", "O", "O", "O", "O", "O", "O", "O", "O", "O", "O", "O", "O", "O", "O", "O", "O", "O", "O", "O", "O", "O", "O", "O", "O", "O", "O", "O", "O", "O", "In", "In", "In", "In", "In", "In", "In", "Al", "Al", "Al", "Ga", "Ga", "Ga", "Ga", "Ga", "Ga", "Ga", "Ga", "Ga", "Ga", "Ga", "Ga", "Ga", "Ga", "Ga", "Ga", "Ga", "Ga", "O", "O", "O", "O", "O", "O", "O", "O", "O", "O", "O", "O", "O", "O", "O", "O", "O", "O", "O", "O", "O", "O", "O", "O", "O", "O", "O", "O", "O", "O", "O", "O", "O", "O", "O", "O", "O", "O", "O", "O", "O", "O", "In", "In", "In", "In", "In", "In", "In", "Al", "Al", "Al", "Al", "Al", "Al", "Al", "Al", "Al", "Al", "Al", "Al", "Al", "Al", "Al", "Al", "Al", "Al", "Ga", "Ga", "Ga"], "cell": [[5.89, 0.0, 0.0], [-2.797629, 12.246515, 0.0], [0.0, 0.0, 21.535878]], "positions": [[0.214213, 1.838263, 0.016165], [0.228687, 1.845004, 3.114615], [0.222554, 1.865624, 6.236562], [0.225551, 1.838253, 9.35127], [2.743759, 1.944258, 3.111256], [2.74783, 1.955295, 6.236562], [2.744304, 1.949299, 9.364279], [0.150759, 5.913578, -0.044863], [0.144114, 5.932681, 3.111622], [0.143786, 5.927809, 6.236562], [0.152101, 5.891952, 9.416396], [2.936581, 6.27256, 3.129898], [2.940529, 6.276288, 6.236562], [2.935587, 6.271565, 9.322785], [0.275866, 10.335338, -0.027526], [0.315766, 10.298585, 3.124603], [0.312758, 10.292997, 6.236562], [0.320764, 10.29502, 9.348129], [2.943537, 10.393772, 3.112595], [2.94076, 10.384561, 6.236562], [2.937658, 10.403746, 9.357461], [4.372978, 0.103579, 1.566691], [4.38672, 0.103459, 4.677422], [4.382434, 0.106693, 7.795585], [1.506469, 3.785608, 1.565117], [1.512408, 3.790948, 4.677422], [1.510194, 3.789718, 7.796327], [1.462905, 3.800853, 10.899567], [4.384183, 4.018197, 1.567338], [4.3818, 4.0089, 4.677422], [4.384017, 4.015979, 7.793831], [-1.300453, 8.201529, 1.572515], [-1.303965, 8.187163, 4.677422], [-1.294689, 8.182469, 7.798286], [-1.295321, 8.204686, 10.883339], [1.56947, 8.413254, 1.56617], [1.555151, 8.38799, 4.677422], [1.561956, 8.38907, 7.787443], [-1.292316, 12.192218, 1.502281], [-1.289219, 12.237508, 4.677422], [-1.284754, 12.23521, 7.797712], [-1.284958, 12.189009, 10.95566], [2.996236, 4.122078, 0.015252], [3.000432, 4.11511, 3.118386], [3.003253, 4.121975, 6.236562], [3.001686, 4.114661, 9.354245], [0.073103, 8.119155, 3.127115], [0.067215, 8.108132, 6.236562], [0.089743, 8.09486, 9.34076], [1.350852, 1.804737, 1.558113], [1.352322, 1.832465, 4.677422], [1.34829, 1.828697, 7.791871], [1.770849, 10.453242, 1.538095], [1.752285, 10.439205, 4.677422], [1.748893, 10.444857, 7.798213], [1.759444, 10.462721, 10.924815], [4.416154, 1.068838, -0.001546], [4.424853, 1.090743, 3.121376], [4.425191, 1.093749, 6.236562], [4.421603, 1.082988, 9.360673], [-1.300423, 11.254895, 3.104622], [-1.305986, 11.246232, 6.236562], [-1.298855, 11.245671, 9.361972], [0.047725, 4.941495, 1.540899], [0.044486, 4.929905, 4.677422], [0.046557, 4.940504, 7.816869], [3.040868, 7.283906, 1.589714], [3.033834, 7.274939, 4.677422], [3.040267, 7.278968, 7.780158], [3.051928, 7.276262, 10.865545], [0.172404, 1.801863, 12.431891], [0.168155, 1.768548, 15.466224], [0.17, 1.782419, 18.501515], [2.799868, 1.932185, 12.43006], [2.792552, 1.91129, 15.466224], [2.796882, 1.922435, 18.506006], [2.742017, 1.948932, 0.002393], [0.149102, 5.858233, 12.430023], [0.157006, 5.874394, 15.466224], [0.148674, 5.875952, 18.492489], [2.921428, 6.275919, 12.407933], [2.913772, 6.28261, 15.466224], [2.909229, 6.291917, 18.515078], [2.927114, 6.286232, 0.044386], [0.282093, 10.32227, 12.475831], [0.298477, 10.343797, 15.466224], [0.297267, 10.337488, 18.496409], [2.948729, 10.457005, 12.49036], [2.913902, 10.486324, 15.466224], [2.919841, 10.474157, 18.491722], [2.944812, 10.466531, -0.042903], [4.378538, 0.130205, 10.9423], [4.372281, 0.113525, 13.946678], [4.368645, 0.110511, 16.983638], [4.371386, 0.081654, 19.973383], [1.458606, 3.790029, 13.948849], [1.453383, 3.785595, 16.983638], [1.45813, 3.807867, 20.014986], [4.420266, 4.082276, 10.88086], [4.42511, 4.085555, 13.946407], [4.425445, 4.090131, 16.983638], [4.421559, 4.08961, 20.032578], [-1.284201, 8.193458, 13.946142], [-1.284894, 8.21849, 16.983638], [-1.293955, 8.211177, 20.025578], [1.579646, 8.404948, 10.888727], [1.600268, 8.474788, 13.942343], [1.609386, 8.489627, 16.983638], [1.595642, 8.483782, 20.035203], [-1.27905, 12.164425, 13.958188], [-1.284499, 12.147885, 16.983638], [-1.285809, 12.166598, 20.012742], [3.009723, 4.108242, 12.419613], [3.00177, 4.098576, 15.466224], [3.003951, 4.112572, 18.503393], [0.100975, 8.088658, 12.414943], [0.118963, 8.110882, 15.466224], [0.112945, 8.105851, 18.508951], [0.085526, 8.125331, 0.030338], [1.345564, 1.803595, 10.906276], [1.339004, 1.780339, 13.95187], [1.335709, 1.76547, 16.983638], [1.350817, 1.787081, 20.015318], [1.727577, 10.48842, 13.965093], [1.735933, 10.497022, 16.983638], [1.735219, 10.47711, 19.998939], [4.419506, 1.061305, 12.446623], [4.41152, 1.031077, 15.466224], [4.415017, 1.043317, 18.4898], [-1.311629, 11.222931, 12.452085], [-1.323361, 11.216311, 15.466224], [-1.32277, 11.215998, 18.502253], [-1.315537, 11.237534, -0.006293], [0.056863, 4.917222, 10.912129], [0.060867, 4.923434, 13.952411], [0.061158, 4.926376, 16.983638], [0.055637, 4.928903, 20.00511], [3.043274, 7.301401, 13.935485], [3.050692, 7.310229, 16.983638], [3.038964, 7.309349, 20.047263]]}}, "run_times": ["r²SCAN relaxation of a strained layer in the DFT code, 2 runs (20 atoms): 34 to 47 s each on 16 vCPUs (AMD EPYC).", "r²SCAN bands and permittivity of a strained layer in the DFT code, 2 runs (20 atoms): 114 to 136 s each on 16 vCPUs (AMD EPYC).", "r²SCAN, HSE06, dielectric-dependent hybrid and spin–orbit levels of a strained layer in the DFT code, 2 runs (20 atoms): 134 to 165 s each on 16 vCPUs (AMD EPYC, Intel Xeon).", "r²SCAN relaxation of the superlattice (140 atoms): 171 s on 16 vCPUs (Intel Xeon)."]}